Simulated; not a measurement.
{"formula": "YNiPb", "space_group": "Pnma", "property": "Bader charges", "method": {"name": "r²SCAN, with Bader's analysis of the density", "program": "our DFT code", "known_error": "In our tests on over 100 crystals, our DFT code's and VASP's mean charges of an element differed by 0.01 e in the median, and by about 0.3 e at most, in perchlorates, where our DFT code's match a calculation with all the electrons."}, "notes": ["A Bader charge is not an oxidation state: in a salt it's usually smaller, and in an alloy it also counts how the atoms share the space.", "Our own script averages the atoms' charges, and gives any maximum of the density on a bond between two like atoms of a non-metal or metalloid to those atoms.", "Electrons between the atoms, as in an electride, count as an atom's unless the density has a maximum there.", "The values leave out spin–orbit coupling."], "caution": "The crystal's structure or ground state is in some doubt; see the notes after the results.", "structure": {"cell": {"a": 7.201, "b": 4.528, "c": 7.762}, "sites": [["Y", "4c", 0.0123, 0.25, 0.2052], ["Ni", "4c", 0.2966, 0.25, 0.9172], ["Pb", "4c", 0.1934, 0.25, 0.588]], "relaxed_in": "r²SCAN", "starting_structure": "a calculated one from the Open Quantum Materials Database"}, "values": {"mean_charges_e": {"Y": 1.64, "Ni": -0.75, "Pb": -0.89}, "mean_basin_volumes_Å3": {"Y": 16.3, "Ni": 18.8, "Pb": 28.2}}, "ground_state": {"method": "r²SCAN", "program": "our DFT code", "energy_above_hull_meV_per_atom": 0, "magnetic_order": "none"}, "notes_on_the_results": {"notes": ["The remaining notes are on the crystal's structure and ground state.", "Learned potentials relaxed some other structures of this formula and put them higher, and DFT didn't calculate them, so one may still be lower."]}, "run_times": {"this_property": ["Our DFT code, r²SCAN single point with Bader charges (12 atoms, 360 k-points): 33 s on 16 vCPUs (AMD EPYC)."]}}